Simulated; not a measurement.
{"formula": "ZrTiS4", "space_group": "C2/m", "property": "point defect", "of": {"defect": "Ti vacancy"}, "method": {"name": "HSE06 supercell at one k-point, with the atoms held where r²SCAN+rVV10 left them after a search in PBEsol, and corrected for its size", "program": "VASP 6.6.1, with our DFT code for the band gap and the permittivities, and pydefect 0.10.1 for the correction"}, "notes": ["Charges from +2 to −4 were calculated, in a supercell of 54 atoms whose images lie 10.6 Å apart. There, at one mean-value k-point, away from Γ, VASP relaxed 43 defect structures with PBEsol, and then, with r²SCAN+rVV10, the best at each charge that the defect held. A relaxation stops, often at its first step in the second functional, once it is predicted to gain under 4 meV more in the first or 8 meV in the second, and that gain is counted. One that runs out of steps may have up to 50 meV left. The size correction (after Kumagai and Oba) uses a static permittivity of 7 to over 200 by axis."], "caution": "Some of these results are doubtful; see the notes after them.", "values": {"host_band_gap_eV": 1.12, "stable_charges": null, "transition_levels": [{"charges": "+2/0", "above_valence_band_eV": null, "below_conduction_band_eV": null}, {"charges": "0/-2", "above_valence_band_eV": 0.76, "below_conduction_band_eV": 0.35}, {"charges": "-2/-4", "above_valence_band_eV": 0.96, "below_conduction_band_eV": 0.16}]}, "structure": {"cell": {"a": 13.111, "b": 3.549, "c": 6.15, "beta": 117.79}, "sites": [["Zr", "2a", 0, 0, 0], ["Ti", "2d", 0, 0.5, 0.5], ["S", "4i", 0.121, 0, 0.7741], ["S", "4i", 0.3758, 0, 0.6961]], "relaxed_in": "r²SCAN+rVV10", "starting_structure": "a calculated one from the Alexandria database"}, "ground_state": {"method": "r²SCAN+rVV10", "program": "our DFT code", "energy_above_hull_meV_per_atom": 24, "magnetic_order": "none"}, "notes_on_the_results": {"notes": ["VASP then ran HSE06 on seven of the defect's structures and on the perfect cell, with the atoms held. Those are the states that were stable in r²SCAN or might become so, and the hybrid hasn't tested any other charge. The valence-band top is the perfect cell's highest level, moved by r²SCAN's step from its k-point to the true top, and the gap of 1.1 eV is HSE06's by our DFT code.", "As the Fermi level rises through the gap, the defect's charge seems to go from +2 to 0, then −2, then −4. (+2/0) isn't settled: at a charge of +1, its electron might trap itself in so polar a crystal, and no distortion that would trap it was calculated. Whatever that state's energy, the charges +2 and 0 cross 0.50 eV above the valence-band top and 0.62 eV below the conduction-band bottom. The charge of 0 may not be stable at all, since the state at a charge of +1 may lie lower. (0/−2) lies 0.76 eV above the valence-band top and 0.35 eV below the conduction-band bottom. It takes more than one electron at once (negative U), and there the charge −1 lies 0.31 eV higher. (−2/−4) lies 0.96 eV above the valence-band top and 0.16 eV below the conduction-band bottom. It takes more than one electron at once (negative U), and there the charge −3 lies 0.69 eV higher.", "Counting from the valence-band top, the study from r²SCAN+rVV10's energies, in the same gap, has (+2/0) unsettled at 0.41 eV; (0/−2) at 0.68 eV; (−2/−4) at 0.78 eV.", "At a charge of −4, its 6 nearest S (at first 2.45 Å away) move about 0.15 Å outwards. At a charge of −2, its 6 nearest S (at first 2.45 Å away) move by up to 0.3 Å outwards and 0.5 Å inwards, and two S have formed a bond of 2.08 Å. At a charge of 0, one S atom nearby moves 2.0 Å, into the empty site, and then has 2 S at 2.09 Å. At a charge of +2, one S atom nearby moves 2.7 Å, into the empty site, and then has 3 S at 2.10 to 2.13 Å.", "At a charge of −2 or above, the vacancy's holes can bond the anions around it in many ways. So further starting structures brought those anions together, or moved one towards the empty site. The most promising new structures, if any, were also relaxed in r²SCAN+rVV10, and count where it finds them clearly lower. A still lower one isn't ruled out. That near the conduction-band bottom, and at so high a charge, (−2/−4) may not lie in the gap at all, given the error of the correction for the cell's size.", "At a charge of +2 it has in effect become S on Ti's site beside a vacancy of S. No barrier to that change was calculated, so a plain vacancy may persist, with other levels. Only the nearest neighbours are listed, so longer bonds may be left out.", "The remaining notes are on the crystal's structure and ground state.", "At its size, the gap in r²SCAN+rVV10 is typically 20 to 40% too narrow, by our tests, and can be under half the real one."], "on_the_method": {"known_error": "This sort of defect wasn't checked systematically, but donors' levels deeper than 0.1 eV were 0.3 eV from measured ones on average, and anion vacancies' 0.5 eV."}}, "run_times": {"this_property": ["Our DFT code, r²SCAN single point, 2 runs (6 atoms): 5 s (64 k-points) and 10 s (288 k-points) on 4 vCPUs (AMD EPYC).", "Our DFT code, r²SCAN single point with band energies (6 atoms, 200 k-points, bands at 285 k-points): 7 s on 16 vCPUs (AMD EPYC).", "Our DFT code, r²SCAN single point with band energies, 2 runs (6 atoms): 10 s (200 k-points, bands at 61 k-points) and 10 s (135 k-points, bands at 4 k-points) on 4 vCPUs.", "Our DFT code, HSE06 single point with band energies (6 atoms, 135 k-points, bands at 5 k-points): 54 s on 16 vCPUs (AMD EPYC).", "Our DFT code, r²SCAN DFPT Γ-point phonons, permittivity and Born charges with their ground state (6 atoms, 288 k-points, 1,296-point k-mesh for the density and further k-points of its own for the field's response): 71 s on 16 vCPUs (AMD EPYC).", "Our DFT code, r²SCAN DFPT Γ-point phonons with their ground state (6 atoms, 1,296 k-points): 51 s on 16 vCPUs (Intel Xeon).", "pydefect, finite-size charge corrections, 44 runs: 2 to 7 s each on 4 vCPUs, summing to 2.1 min.", "Its runs, timed or not, include those on the perfect crystal, and the semilocal search for the defect's structures."]}}